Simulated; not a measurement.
{"material": "monolayer MoSSe (Se side down) on Ru(11-20)", "family": "contacts to monolayer semiconductors", "design": {"channel": "Se-down-MoSSe", "contact": "Ru", "face": "(11-20)"}, "system": "monolayer MoSSe (Se side down) on Ru(11-20)", "channel": "MoSSe (Se side down)", "contact": "Ru", "contact_structure": "hcp", "contact_face": "(11-20)", "method": "One unstrained sheet on a slab of the contact, relaxed in r²SCAN+rVV10 by our DFT code, with 0.1 eV of Gaussian smearing, from a structure that the learned potential PET-MAD had chosen and relaxed. The free sheet's HSE06 band edges, with spin–orbit shifts from r²SCAN in VASP, are placed by the electrostatic potential at the sheet's innermost atoms. The values are the cells' weighted mean.", "check_against_measurements": {"summary": "Against published spectra of 18 monolayers on clean conductors (such as those of Bruix et al.), hole barriers were 0.20 eV off (root mean square, and 0.64 at worst), and the change from one channel to another 0.13 eV off, while three monolayer transistors' electron barriers (Xing et al. and Liu et al.) were 0.16 to 0.63 eV under the calculated ones. The change from one contact to another is much less sure: in those spectra it was 0.23 eV off, no better than predicting no change (0.20), and in devices, mostly of thicker flakes that were calculated as one sheet, it was 0.34 eV off against 0.42, a gain that rests on one laboratory's series, with only 5 of 14 large calculated changes measured at half their size or more. One more measured contact gave no result, as its relaxation didn't settle. A later comparison, with one spectrum each of MoSSe, WSSe, PtTe₂, phosphorene, arsenene and PbI₂ (such as that of Sakano et al.), was worse: their hole barriers were 0.38 eV off (0.73 for phosphorene), and a change of channel 0.41 eV, against 0.73 for predicting none. Beyond those, only the dichalcogenides of Mo and W, PtSe₂, InSe and GaSe were compared. The other properties, the metallic compounds and most of the other contacts weren't.", "properties": {"electron barrier": {"bar": "missed, with an error of 0.23 eV in a change of contact in spectra, against 0.20 for predicting no change, though it met the bar in devices and, over all the spectra, for a change of channel", "least_change_taken_as_resolved": "0.45 eV"}, "hole barrier": {"bar": "missed, with an error of 0.23 eV in a change of contact in spectra, against 0.20 for predicting no change, though it met the bar in devices and, over all the spectra, for a change of channel", "least_change_taken_as_resolved": "0.45 eV"}}, "failed": {"a barrier's change between two contacts, against spectra": "an error in a change of 0.23 eV, against a bar of 0.40 and 0.20 for predicting no change, though it beat that against devices"}}, "limits": "This is an ideal, clean and static contact to an undoped sheet, unlike a metal that is evaporated straight onto one. The free sheet's edges are moved rigidly, which leaves out the contact's screening of the gap and the mixing of their states. Barriers read from transistors can be far lower. Only pure Fe, Co and Ni have spin, and no charge density wave is looked for, though a contact's free top layer can relax into one. The sheet can shift one thin slab's work function by up to about 0.3 eV.", "notes": ["its edges are moved with the potential at its middle, so once carriers enter a band that lies on one side, the barriers can be off by about 0.3 eV"], "caution": "Some of these results are doubtful; see the notes after them.", "definitions": "The electron barrier is the sheet's conduction edge less the Fermi level, and the hole barrier the Fermi level less its valence edge. The spacing is between the two facing planes of atoms. The work of separation parts the two without letting either relax.", "free_sheet": {"structure": "Janus 2H", "lattice_A": [3.237, 3.237], "ionisation_energy_eV": 5.588, "electron_affinity_eV": 3.641}, "values": {"electron_barrier_eV": 1.039, "hole_barrier_eV": 0.908, "work_function_of_slab_underside_eV": 4.442, "vacuum_level_change_on_adding_sheet_eV": 0.881, "rigid_work_of_separation_J_per_m2": 1.701, "spacing_between_outer_planes_A": 2.166}, "cells": [{"contact_thickness": "6 planes", "contact_strains": [0.0396, -0.0113], "area_A2": 81.65, "weight": 0.5, "values": {"electron_barrier_eV": 1.064, "hole_barrier_eV": 0.884, "work_function_of_slab_underside_eV": 4.505, "vacuum_level_change_on_adding_sheet_eV": 0.829, "rigid_work_of_separation_J_per_m2": 1.735, "spacing_between_outer_planes_A": 2.115}, "largest_force_eV_per_A": 0.038, "structure_from_learned_potential": {"cell_A": [[9.71, 0.0, 0.0], [-4.855, 8.409, 0.0], [0.0, 0.0, 26.053]], "symbols": ["Mo", "S", "Se", "Mo", "S", "Se", "Mo", "S", "Se", "Mo", "S", "Se", "Mo", "S", "Se", "Mo", "S", "Se", "Mo", "S", "Se", "Mo", "S", "Se", "Mo", "S", "Se", "Ru", "Ru", "Ru", "Ru", "Ru", "Ru", "Ru", "Ru", "Ru", "Ru", "Ru", "Ru", "Ru", "Ru", "Ru", "Ru", "Ru", "Ru", "Ru", "Ru", "Ru", "Ru", "Ru", "Ru", "Ru", "Ru", "Ru", "Ru", "Ru", "Ru", "Ru", "Ru", "Ru", "Ru", "Ru", "Ru", "Ru", "Ru", "Ru", "Ru", "Ru", "Ru", "Ru", "Ru", "Ru", "Ru", "Ru", "Ru"], "positions_A": [[7.991, -0.158, 17.504], [8.022, 1.696, 19.053], [8.009, 1.683, 15.788], [6.428, 2.647, 17.519], [6.433, 4.523, 19.045], [6.467, 4.517, 15.82], [4.819, 5.448, 17.505], [4.78, 7.325, 19.024], [4.756, 7.344, 15.772], [11.27, -0.138, 17.526], [11.294, 1.734, 19.038], [11.272, 1.716, 15.81], [9.638, 2.617, 17.528], [9.663, 4.505, 19.044], [9.674, 4.501, 15.859], [8.047, 5.472, 17.523], [8.034, 7.338, 19.05], [8.007, 7.341, 15.809], [14.492, -0.152, 17.497], [14.503, 1.718, 19.021], [14.544, 1.699, 15.724], [12.912, 2.67, 17.499], [12.927, 4.515, 19.045], [12.921, 4.564, 15.779], [11.306, 5.448, 17.528], [11.246, 7.319, 19.045], [11.231, 7.289, 15.81], [0.072, -0.028, 13.486], [-2.442, 4.177, 13.481], [3.618, 2.063, 13.51], [1.229, 6.338, 13.494], [3.826, 5.904, 13.545], [6.327, 1.751, 13.543], [-2.23, 8.077, 13.481], [0.138, 3.966, 13.469], [-3.645, 6.269, 12.25], [-1.194, 2.075, 12.232], [4.886, -0.007, 12.25], [2.44, 4.186, 12.237], [5.035, 3.856, 12.252], [2.638, 8.074, 12.253], [-1.032, 6.0, 12.244], [1.4, 1.787, 12.224], [-2.428, 4.204, 10.896], [0.0, 0.0, 10.896], [1.214, 6.307, 10.896], [3.641, 2.102, 10.896], [6.271, 1.752, 10.896], [3.844, 5.956, 10.896], [0.202, 3.854, 10.896], [-2.225, 8.059, 10.896], [-1.214, 2.102, 9.565], [-3.641, 6.307, 9.565], [2.428, 4.204, 9.565], [4.855, 0.0, 9.565], [2.63, 8.059, 9.565], [5.057, 3.854, 9.565], [1.416, 1.752, 9.565], [-1.012, 5.956, 9.565], [0.0, 0.0, 8.195], [-2.428, 4.204, 8.195], [3.641, 2.102, 8.195], [1.214, 6.307, 8.195], [3.844, 5.956, 8.195], [6.271, 1.752, 8.195], [-2.225, 8.059, 8.195], [0.202, 3.854, 8.195], [-3.641, 6.307, 7.0], [-1.214, 2.102, 7.0], [4.855, 0.0, 7.0], [2.428, 4.204, 7.0], [5.057, 3.854, 7.0], [2.63, 8.059, 7.0], [-1.012, 5.956, 7.0], [1.416, 1.752, 7.0]]}, "structure_after_dft": {"cell_A": [[9.71, 0.0, 0.0], [-4.855, 8.409, 0.0], [0.0, 0.0, 26.053]], "symbols": ["Mo", "S", "Se", "Mo", "S", "Se", "Mo", "S", "Se", "Mo", "S", "Se", "Mo", "S", "Se", "Mo", "S", "Se", "Mo", "S", "Se", "Mo", "S", "Se", "Mo", "S", "Se", "Ru", "Ru", "Ru", "Ru", "Ru", "Ru", "Ru", "Ru", "Ru", "Ru", "Ru", "Ru", "Ru", "Ru", "Ru", "Ru", "Ru", "Ru", "Ru", "Ru", "Ru", "Ru", "Ru", "Ru", "Ru", "Ru", "Ru", "Ru", "Ru", "Ru", "Ru", "Ru", "Ru", "Ru", "Ru", "Ru", "Ru", "Ru", "Ru", "Ru", "Ru", "Ru", "Ru", "Ru", "Ru", "Ru", "Ru", "Ru"], "positions_A": [[8.105, -0.581, 17.434], [8.143, 1.28, 18.945], [8.167, 1.22, 15.6], [6.55, 2.221, 17.428], [6.519, 4.085, 18.963], [6.562, 4.129, 15.792], [4.893, 5.005, 17.427], [4.883, 6.884, 18.934], [4.84, 6.899, 15.699], [11.362, -0.573, 17.429], [11.408, 1.296, 18.908], [11.35, 1.208, 15.541], [9.764, 2.158, 17.418], [9.77, 4.042, 18.959], [9.775, 4.058, 15.814], [8.15, 5.056, 17.479], [8.114, 6.926, 18.986], [8.137, 6.933, 15.745], [14.586, -0.555, 17.466], [14.599, 1.338, 18.924], [14.668, 1.269, 15.688], [12.999, 2.229, 17.365], [13.019, 4.04, 18.936], [13.021, 4.144, 15.585], [11.41, 4.99, 17.464], [11.356, 6.879, 18.973], [11.318, 6.872, 15.806], [-0.004, 0.051, 13.626], [-2.461, 4.186, 13.52], [3.558, 2.2, 13.726], [1.222, 6.332, 13.52], [3.855, 5.88, 13.607], [6.337, 1.69, 13.624], [-2.175, 8.021, 13.553], [0.129, 3.955, 13.481], [-3.636, 6.26, 12.277], [-1.2, 2.056, 12.254], [4.898, -0.032, 12.26], [2.446, 4.19, 12.256], [5.023, 3.862, 12.262], [2.636, 8.075, 12.264], [-1.05, 6.017, 12.248], [1.394, 1.799, 12.27], [-2.428, 4.204, 10.948], [0.0, 0.0, 10.948], [1.214, 6.307, 10.948], [3.641, 2.102, 10.948], [6.271, 1.752, 10.948], [3.844, 5.956, 10.948], [0.202, 3.854, 10.948], [-2.225, 8.059, 10.948], [-1.214, 2.102, 9.614], [-3.641, 6.307, 9.614], [2.428, 4.204, 9.614], [4.855, 0.0, 9.614], [2.63, 8.059, 9.614], [5.057, 3.854, 9.614], [1.416, 1.752, 9.614], [-1.012, 5.956, 9.614], [0.0, 0.0, 8.259], [-2.428, 4.204, 8.259], [3.641, 2.102, 8.259], [1.214, 6.307, 8.259], [3.844, 5.956, 8.259], [6.271, 1.752, 8.259], [-2.225, 8.059, 8.259], [0.202, 3.854, 8.259], [-3.641, 6.307, 7.023], [-1.214, 2.102, 7.023], [4.855, 0.0, 7.023], [2.428, 4.204, 7.023], [5.057, 3.854, 7.023], [2.63, 8.059, 7.023], [-1.012, 5.956, 7.023], [1.416, 1.752, 7.023]]}}, {"contact_thickness": "7 planes", "contact_strains": [0.0396, -0.0113], "area_A2": 81.65, "weight": 0.5, "values": {"electron_barrier_eV": 1.015, "hole_barrier_eV": 0.932, "work_function_of_slab_underside_eV": 4.378, "vacuum_level_change_on_adding_sheet_eV": 0.933, "rigid_work_of_separation_J_per_m2": 1.667, "spacing_between_outer_planes_A": 2.218}, "largest_force_eV_per_A": 0.034, "structure_from_learned_potential": {"cell_A": [[9.71, 0.0, 0.0], [-4.855, 8.409, 0.0], [0.0, 0.0, 27.399]], "symbols": ["Mo", "S", "Se", "Mo", "S", "Se", "Mo", "S", "Se", "Mo", "S", "Se", "Mo", "S", "Se", "Mo", "S", "Se", "Mo", "S", "Se", "Mo", "S", "Se", "Mo", "S", "Se", "Ru", "Ru", "Ru", "Ru", "Ru", "Ru", "Ru", "Ru", "Ru", "Ru", "Ru", "Ru", "Ru", "Ru", "Ru", "Ru", "Ru", "Ru", "Ru", "Ru", "Ru", "Ru", "Ru", "Ru", "Ru", "Ru", "Ru", "Ru", "Ru", "Ru", "Ru", "Ru", "Ru", "Ru", "Ru", "Ru", "Ru", "Ru", "Ru", "Ru", "Ru", "Ru", "Ru", "Ru", "Ru", "Ru", "Ru", "Ru", "Ru", "Ru", "Ru", "Ru", "Ru", "Ru", "Ru", "Ru"], "positions_A": [[7.98, -0.164, 18.849], [8.01, 1.69, 20.4], [7.994, 1.677, 17.132], [6.416, 2.642, 18.867], [6.423, 4.519, 20.392], [6.459, 4.512, 17.168], [4.811, 5.445, 18.852], [4.769, 7.321, 20.371], [4.746, 7.342, 17.115], [11.259, -0.142, 18.875], [11.283, 1.731, 20.385], [11.261, 1.711, 17.159], [9.626, 2.611, 18.874], [9.653, 4.498, 20.391], [9.664, 4.493, 17.203], [8.039, 5.467, 18.87], [8.024, 7.332, 20.398], [7.996, 7.339, 17.159], [14.481, -0.155, 18.846], [14.491, 1.714, 20.368], [14.534, 1.694, 17.071], [12.902, 2.667, 18.846], [12.919, 4.512, 20.391], [12.912, 4.561, 17.125], [11.295, 5.441, 18.875], [11.236, 7.314, 20.392], [11.218, 7.282, 17.158], [0.07, -0.027, 14.837], [-2.457, 4.192, 14.834], [3.622, 2.061, 14.86], [1.224, 6.356, 14.846], [3.826, 5.894, 14.9], [6.336, 1.741, 14.9], [-2.217, 8.056, 14.834], [0.141, 3.969, 14.818], [-3.648, 6.274, 13.592], [-1.195, 2.078, 13.576], [4.886, -0.004, 13.592], [2.44, 4.186, 13.579], [5.038, 3.854, 13.594], [2.64, 8.072, 13.594], [-1.03, 5.995, 13.585], [1.404, 1.78, 13.569], [-2.428, 4.204, 12.254], [0.0, 0.0, 12.254], [1.214, 6.307, 12.254], [3.641, 2.102, 12.254], [6.271, 1.752, 12.254], [3.844, 5.956, 12.254], [0.202, 3.854, 12.254], [-2.225, 8.059, 12.254], [-1.214, 2.102, 10.914], [-3.641, 6.307, 10.914], [2.428, 4.204, 10.914], [4.855, 0.0, 10.914], [2.63, 8.059, 10.914], [5.057, 3.854, 10.914], [1.416, 1.752, 10.914], [-1.012, 5.956, 10.914], [0.0, 0.0, 9.548], [-2.428, 4.204, 9.548], [3.641, 2.102, 9.548], [1.214, 6.307, 9.548], [3.844, 5.956, 9.548], [6.271, 1.752, 9.548], [-2.225, 8.059, 9.548], [0.202, 3.854, 9.548], [-3.641, 6.307, 8.213], [-1.214, 2.102, 8.213], [4.855, 0.0, 8.213], [2.428, 4.204, 8.213], [5.057, 3.854, 8.213], [2.63, 8.059, 8.213], [-1.012, 5.956, 8.213], [1.416, 1.752, 8.213], [-2.428, 4.204, 7.0], [0.0, 0.0, 7.0], [1.214, 6.307, 7.0], [3.641, 2.102, 7.0], [6.271, 1.752, 7.0], [3.844, 5.956, 7.0], [0.202, 3.854, 7.0], [-2.225, 8.059, 7.0]]}, "structure_after_dft": {"cell_A": [[9.71, 0.0, 0.0], [-4.855, 8.409, 0.0], [0.0, 0.0, 27.399]], "symbols": ["Mo", "S", "Se", "Mo", "S", "Se", "Mo", "S", "Se", "Mo", "S", "Se", "Mo", "S", "Se", "Mo", "S", "Se", "Mo", "S", "Se", "Mo", "S", "Se", "Mo", "S", "Se", "Ru", "Ru", "Ru", "Ru", "Ru", "Ru", "Ru", "Ru", "Ru", "Ru", "Ru", "Ru", "Ru", "Ru", "Ru", "Ru", "Ru", "Ru", "Ru", "Ru", "Ru", "Ru", "Ru", "Ru", "Ru", "Ru", "Ru", "Ru", "Ru", "Ru", "Ru", "Ru", "Ru", "Ru", "Ru", "Ru", "Ru", "Ru", "Ru", "Ru", "Ru", "Ru", "Ru", "Ru", "Ru", "Ru", "Ru", "Ru", "Ru", "Ru", "Ru", "Ru", "Ru", "Ru", "Ru", "Ru"], "positions_A": [[7.969, -0.276, 18.825], [8.01, 1.587, 20.355], [7.966, 1.567, 17.084], [6.406, 2.545, 18.853], [6.404, 4.417, 20.371], [6.45, 4.416, 17.166], [4.794, 5.343, 18.825], [4.756, 7.212, 20.333], [4.704, 7.21, 17.062], [11.228, -0.25, 18.834], [11.276, 1.617, 20.322], [11.224, 1.555, 17.031], [9.63, 2.48, 18.822], [9.653, 4.358, 20.354], [9.659, 4.364, 17.172], [8.034, 5.346, 18.862], [7.996, 7.23, 20.367], [8.0, 7.23, 17.164], [14.471, -0.252, 18.847], [14.461, 1.632, 20.33], [14.555, 1.585, 17.059], [12.873, 2.546, 18.771], [12.907, 4.375, 20.336], [12.89, 4.472, 17.076], [11.283, 5.324, 18.861], [11.231, 7.202, 20.371], [11.198, 7.177, 17.167], [0.083, 0.025, 14.886], [-2.518, 4.252, 14.875], [3.584, 2.065, 14.909], [1.189, 6.444, 14.878], [3.814, 5.879, 14.932], [6.376, 1.699, 14.943], [-2.119, 7.902, 14.885], [0.117, 4.026, 14.82], [-3.651, 6.277, 13.578], [-1.197, 2.078, 13.576], [4.879, -0.0, 13.573], [2.445, 4.179, 13.575], [5.03, 3.867, 13.58], [2.632, 8.082, 13.577], [-1.035, 5.995, 13.541], [1.406, 1.777, 13.565], [-2.428, 4.204, 12.261], [0.0, 0.0, 12.261], [1.214, 6.307, 12.261], [3.641, 2.102, 12.261], [6.271, 1.752, 12.261], [3.844, 5.956, 12.261], [0.202, 3.854, 12.261], [-2.225, 8.059, 12.261], [-1.214, 2.102, 10.926], [-3.641, 6.307, 10.926], [2.428, 4.204, 10.926], [4.855, 0.0, 10.926], [2.63, 8.059, 10.926], [5.057, 3.854, 10.926], [1.416, 1.752, 10.926], [-1.012, 5.956, 10.926], [0.0, 0.0, 9.565], [-2.428, 4.204, 9.565], [3.641, 2.102, 9.565], [1.214, 6.307, 9.565], [3.844, 5.956, 9.565], [6.271, 1.752, 9.565], [-2.225, 8.059, 9.565], [0.202, 3.854, 9.565], [-3.641, 6.307, 8.24], [-1.214, 2.102, 8.24], [4.855, 0.0, 8.24], [2.428, 4.204, 8.24], [5.057, 3.854, 8.24], [2.63, 8.059, 8.24], [-1.012, 5.956, 8.24], [1.416, 1.752, 8.24], [-2.428, 4.204, 6.997], [0.0, 0.0, 6.997], [1.214, 6.307, 6.997], [3.641, 2.102, 6.997], [6.271, 1.752, 6.997], [3.844, 5.956, 6.997], [0.202, 3.854, 6.997], [-2.225, 8.059, 6.997]]}}], "notes_on_the_results": {"notes": ["the sheet is polar, so its ionisation energy and affinity are those of the side that faces the contact; on the free sheet's far side the vacuum level differs from that side's by +0.74 eV, in r²SCAN", "the sheet is chemically bound, by over 1 J/m², so mixed states may lie in its gap, and the barriers only say where the free sheet's edges would lie"]}, "run_times": ["starting structure from the learned potential PET-MAD, 2 runs (75 to 83 atoms): 33 to 56 s each on 16 vCPUs (AMD EPYC, Intel Xeon).", "r²SCAN+rVV10 relaxation in our DFT code, 2 runs (75 to 83 atoms): 469 to 950 s each on 16 vCPUs (AMD EPYC).", "r²SCAN+rVV10 single point in our DFT code, 2 runs (75 to 83 atoms): 109 to 174 s each on 60 vCPUs (AMD EPYC, Intel Xeon).", "r²SCAN+rVV10 single points on the whole and its two parts in our DFT code, 2 runs (75 to 83 atoms): 190 to 306 s each on 16 vCPUs (AMD EPYC)."]}